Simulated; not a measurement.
{"formula": "BeI2", "space_group": "I4_1/acd", "property": "relaxed structure and ground state", "method": {"name": "r²SCAN+D3", "program": "dft", "in_general": "The crystal is relaxed with density functional theory in a plane-wave PAW code, using r²SCAN+D3, with spin. That is r²SCAN, a meta-GGA functional, with the D3(BJ) correction for dispersion forces. DFT starts from a learned potential's guess (PET-MAD or PET-OMat) where that lies near the starting structure, and from the starting structure too where the guess goes far. A few collinear magnetic orders are tried wherever a moment survives, and the relaxation keeps the starting symmetry unless such an order lowers it. All this is at 0 K, for perfectly ordered crystals, without zero-point energy, spin–orbit coupling or a Hubbard U. D3 adds an attraction between pairs of atoms, whose strength goes by their elements and their numbers of neighbours. It is used with Becke–Johnson damping and without its three-body term. D4 has one, but its pair terms differ too, since they depend on charges and have other fitted numbers. In the binding between layers, chains or molecules, that difference outweighed the triples in about half of 38 crystals that we compared. For some elements the pairs' strength can change abruptly with the number of neighbours, which put steps of up to 75 meV per atom in the energies of their measured crystals as we scaled the cells. Such steps turned up with Cr, Mn, Fe, Co, Ni, Ge, Mo, Tc, Ru, Pd, In, Sn, W, Re, Tl and Pb, though seldom with some of them.", "caveats": ["Spin–orbit coupling, which is left out, may narrow this gap. In our tests on 207 iodides, pooled over methods from PBE and r²SCAN to hybrids and G₀W₀, it took 0.2 eV off the gap in the median, and up to 0.5."]}, "values": {"volume_Å3_per_atom": 33.33, "density_g_per_cm3": 4.36, "formation_energy_eV_per_atom": -0.635, "band_gap_eV": 4.47, "least_direct_gap_eV": 4.47, "magnetic_order": "none"}, "structure": {"origin_choice": 2, "cell": {"a": 12.249, "c": 21.326}, "sites": [["Be", "32g", 0.0944, 0.1259, 0.3117], ["I", "16d", 0, 0.25, 0.0076], ["I", "16e", 0.204, 0, 0.25], ["I", "32g", 0.0283, 0.0212, 0.8758]], "relaxed_in": "r²SCAN+D3", "starting_structure": "a measured one from the Crystallography Open Database", "before_relaxation": {"space_group": "I4_1/acd", "origin_choice": 2, "cell": {"a": 12.19, "c": 21.325}, "sites": [["Be", "32g", 0.094, 0.127, 0.3118], ["I", "16d", 0, 0.25, 0.0073], ["I", "16e", 0.2057, 0, 0.25], ["I", "32g", 0.0277, 0.0202, 0.8757]]}}, "measured": ["Measured at an unlisted temperature: a = 12.190 Å and c = 21.325 Å (Zhurnal Neorganicheskoi Khimii 45, 1619, 2000; COD 1526855). The relaxed volume is 1.0% larger. In the measured cell, the relaxed fractional coordinates put every atom within 0.03 Å of its measured place."], "notes_on_the_results": {"notes": ["Relaxed BeI₂: space group I4_1/acd, 48 atoms in the primitive cell, 33.33 Å³ per atom, 4.36 g/cm³", "Neighbours: Be has 4 I at 2.40 to 2.43 Å [BeI₄ tetrahedron, angles 103 to 113°]. I1 has 2 Be at 2.41 Å (105° apart). I2 has 2 Be at 2.43 Å (113° apart). I3 has 2 Be at 2.40 and 2.42 Å (105° apart). The shortest Be–Be distance is 3.82 Å.", "Formation energy: −0.635 eV per atom, from hcp Be (space group P6_3/mmc) and solid I₂ (space group Cmce).", "Magnetism: no moments survive from a start with parallel spins.", "Band gap (r²SCAN+D3): 4.47 eV, direct, at Γ. Spin–orbit coupling, which is left out, may narrow this gap. In our tests on 207 iodides, pooled over methods from PBE and r²SCAN to hybrids and G₀W₀, it took 0.2 eV off the gap in the median, and up to 0.5."]}, "run_times": {"this_calculation": ["The learned potential PET-MAD, first guess at the structure, which DFT may not use (48 atoms): 15 s on 4 vCPUs (AMD EPYC).", "r²SCAN+D3 single point, 2 runs (48 atoms): 13 s (3×3×3 k-mesh) and 26 s (2×2×2 k-mesh, spin-polarised) on 16 vCPUs (AMD EPYC).", "r²SCAN+D3 relaxation (48 atoms, 2×2×2 k-mesh, 5 steps): 20 s on 16 vCPUs (AMD EPYC).", "r²SCAN+D3 single point with band energies, 3 runs (48 atoms, 2×2×2 k-mesh): from 16 s (bands at 7 k-points) to 22 s (bands at 15 k-points) on 16 vCPUs (AMD EPYC), summing to 55 s.", "s-dftd3, D3 dispersion energies at several volumes (48 atoms): 2 s on 4 vCPUs (AMD EPYC).", "Together these used 32 vCPU-minutes."]}}